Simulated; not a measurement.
{"formula": "NaMgP", "space_group": "P4/nmm", "property": "effective masses", "method": {"name": "r²SCAN without spin–orbit coupling or phonons, as the bare bands' conductivity masses, averaged over each edge's carriers at 300 K", "program": "The DFT code and BoltzTraP2 26.3.1", "known_error": "In our tests against HSE06 with spin–orbit coupling, r²SCAN's mean masses were 8% off for the electrons of 12 semiconductors and 13% off for the holes of nine, which were mostly too light."}, "notes": ["A carrier's mass is the harmonic mean over directions.", "The distance to the next band is the least at one k-point, among the states within 0.1 eV of the edge.", "Coordinates of k are in the reciprocal axes of the conventional cell.", "The remaining notes are on the crystal's structure and ground state.", "The gap in r²SCAN is typically 20 to 30% too narrow, by our tests."], "structure": {"origin_choice": 2, "cell": {"a": 4.448, "c": 6.569}, "sites": [["Na", "2a", 0.75, 0.25, 0], ["Mg", "2b", 0.75, 0.25, 0.5], ["P", "2c", 0.25, 0.25, 0.2889]], "relaxed_in": "r²SCAN", "starting_structure": "a calculated one from the Alexandria database"}, "values": {"electron_mass_mₑ": 0.4, "electron_masses_by_direction_mₑ": {"in the ab plane": 0.4, "along c": 0.41}, "electron_density_of_states_mass_mₑ": 0.8, "effective_density_of_conduction_states_at_300_K_per_cm3": 1.8e+19, "conduction_bottom_at": "near k = (0, 0, 0.06)", "distance_to_the_next_conduction_band_eV": 0.0, "hole_mass_mₑ": 1.2, "hole_masses_by_direction_mₑ": {"in the ab plane": 0.98, "along c": 2.6}, "hole_density_of_states_mass_mₑ": 3.1, "effective_density_of_valence_states_at_300_K_per_cm3": 1.4e+20, "valence_top_at": "near k = (0, 0, 0.06)", "distance_to_the_next_valence_band_eV": 0.0}, "ground_state": {"method": "r²SCAN", "program": "dft", "energy_above_hull_meV_per_atom": 0, "magnetic_order": "none"}, "notes_on_the_results": {"notes": ["Two bands meet at the valence top, to within 5 meV."]}, "run_times": {"this_property": ["r²SCAN single point with band energies, 5 runs (6 atoms, 64 k-points): from 3 s (bands at 2 k-points) to 8 s (bands at 251 k-points) on 4 vCPUs (Intel Xeon), summing to 30 s.", "r²SCAN single point with band energies, 2 runs (6 atoms, 64 k-points, bands at 320 k-points): 5 to 9 s each on 16 vCPUs (Intel Xeon).", "BoltzTraP2, band interpolation and Boltzmann transport (6 atoms, 5 bands, 749 irreducible k-points): 31 s on 4 vCPUs (AMD EPYC).", "Together these used 7.8 vCPU-minutes."]}}